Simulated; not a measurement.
{"formula": "Nd3MnAlS7", "space_group": "P6_3", "property": "surface energy and band edges", "of": {"face": "(0 0 0 1)", "terminations": ["Al, with Mn at 0.73 Å, 3 S (out of 4 S) at 0.91 Å and 3 S at 2.19 Å beneath it as cut", "S (out of 4 S), with 3 Nd at 1.33 Å beneath it as cut"]}, "method": {"name": "r²SCAN on a slab", "program": "our DFT code"}, "notes": ["The cut isn't flat, but goes round some atoms.", "The slab's two sides differ, so its energy and stress are their means, and any pair of numbers is in the order of the terminations.", "The slab is bare and stoichiometric. A learned potential (PET-OMat) chose its cut.", "The remaining notes are on the crystal's structure and ground state.", "Nd is calculated as trivalent, with its 4f electrons held in the core, so their moment and levels are left out. Its PAW file is pslibrary's, regenerated with an added f projector that was set by agreement with VASP.", "r²SCAN can choose the wrong magnetic order, or give one to a crystal that really has none."], "caution": "Some of these results are doubtful; see the notes after them.", "structure": {"cell": {"a": 10.009, "c": 6.146}, "sites": [["Nd", "6c", 0.1466, 0.3774, 0], ["Mn", "2a", 0, 0, 0.3016], ["Al", "2b", "1/3", "2/3", 0.4213], ["S", "2b", "1/3", "2/3", 0.783], ["S", "6c", 0.0951, 0.2373, 0.565], ["S", "6c", 0.0981, 0.5776, 0.2735]], "relaxed_in": "r²SCAN", "starting_structure": "a calculated one from the Materials Project", "slab": {"atoms": 72, "thickness_A": 18.4, "surface_cell": {"a": 10.01, "b": 10.01, "gamma": 120.0}}}, "values": {"mean_surface_energy_J_per_m2": null, "ionisation_energy_eV": null, "electron_affinity_eV": null}, "ground_state": {"method": "r²SCAN", "program": "our DFT code", "energy_above_hull_meV_per_atom": 0, "magnetic_order_without_4f_moments": "antiferromagnetic"}, "notes_on_the_results": {"notes": ["As cut, the slab has an electric field inside, from a polar cut or from charge that passes between its sides, and it wasn't relaxed. Another termination of this face needn't have one. Such a field tilts a slab's levels, and makes its energy depend on its thickness. So its figures are unreliable, and none is given as a value.", "The cut breaks 6.9 Nd–S (2.94 to 3.04 Å), 3.5 Mn–S (2.63 Å) and 2.3 Al–S (2.22 Å) bonds per nm², besides 3.5 Nd–S (3.68 Å) and 1.2 Mn–Mn (3.07 Å) contacts, for the two new faces together.", "The remaining notes are on the crystal's structure and ground state.", "Without a U, the gap in r²SCAN of a compound with moments on an open d shell can be several times too narrow."], "on_the_method": {"known_error": "None applies, since it gives no value."}}, "run_times": {"this_property": ["The learned potential PET-OMat, first guess at the structure, which DFT may not use (24 atoms): 12 s on 4 vCPUs (AMD EPYC).", "The learned potential PET-OMat, screening and relaxations of candidate slabs, 6 runs: from 72 s (at most 96 atoms, 1 face) to 6.6 min (at most 96 atoms, 13 faces) on 16 vCPUs (AMD EPYC), summing to 16 min.", "Our DFT code, r²SCAN single point, 21 runs (spin-polarised): from 23 s (24 atoms, 28 k-points) to 24 min (96 atoms, 30 k-points, cell with vacuum) on 16 vCPUs (AMD EPYC), summing to 81 min.", "Our DFT code, r²SCAN single point, 3 runs (24 atoms, spin-polarised): from 22 s (16 k-points) to 47 s (24 k-points) on 4 vCPUs (AMD EPYC), summing to 1.7 min.", "Our DFT code, r²SCAN relaxation in a fixed cell, 6 runs (spin-polarised, cell with vacuum): from 53 s (48 atoms, 6 k-points, 6 steps) to 4.4 min (96 atoms, 6 k-points, 7 steps) on 16 vCPUs (AMD EPYC), summing to 15 min.", "Our DFT code, r²SCAN single point with band energies, 3 runs (spin-polarised, cell with vacuum): from 2.9 min (72 atoms, 8 k-points, bands at 17 k-points) to 6.6 min (96 atoms, 8 k-points, bands at 17 k-points) on 16 vCPUs (AMD EPYC), summing to 16 min.", "Our DFT code, r²SCAN single point with band energies (24 atoms, 16 k-points, bands at 1 k-point, spin-polarised): 21 s on 4 vCPUs (AMD EPYC).", "Our DFT code, HSE06 single point with band energies (24 atoms, 16 k-points, bands at 2 k-points, spin-polarised): 7.1 min on 16 vCPUs (AMD EPYC).", "Our DFT code, HSE06 single point (48 atoms, 4 k-points, spin-polarised, cell with vacuum): 47 min on 16 vCPUs (AMD EPYC).", "Our DFT code, HSE06 single point (72 atoms, 2 k-points, spin-polarised, cell with vacuum): 38 min on 32 vCPUs (AMD EPYC).", "Our DFT code, HSE06 single point, unfinished (72 atoms, 4 k-points, spin-polarised, cell with vacuum): 5.0 h on 32 vCPUs (AMD EPYC).", "Together these used 229 vCPU-hours.", "These runs were for 6 cuts of its faces together."]}}